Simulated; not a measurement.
{"formula": "CoAl", "space_group": "Pm-3m", "property": "surface energy and work function", "of": {"face": "(1 1 1)", "termination": "half a plane of Co, with Al at 0.82 Å beneath it as cut"}, "method": {"name": "r²SCAN on a slab", "program": "dft", "known_error": "In our r²SCAN tests on four faces of Fe and Ni, work functions were 0.25 to 1.0 eV too low, and Fe's mean surface energy matched measurement; other magnets' are untested."}, "notes": ["The surface stress is rough: in our test on one face of a metal, it went from 0.8 to 1.9 N/m with the mesh and the thickness.", "The moments are sizes, for each element's outermost atoms, however deep those lie. Each is within a sphere whose radius is about 0.4 of its atom's shortest bond, so a change in that bond at the face changes the value by that alone.", "The cut leaves half of one plane on each side, and a face that ends in a whole plane can have very different values.", "The slab is bare and stoichiometric. A learned potential (PET-OMat) chose its cut and starting positions, from which r²SCAN relaxed it. A reconstruction may have been missed, and no other thickness was tried.", "The remaining notes are on the crystal's structure and ground state.", "r²SCAN can give a metal moments that are too large, or that the real one lacks, and can choose the wrong order."], "caution": "Some of these results are doubtful; see the notes after them.", "values": {"surface_energy_J_per_m2": 2.61, "work_function_eV": 4.43, "tensile_surface_stress_averaged_over_directions_N_per_m": 2.5, "outer_atoms_move_out_from_slab_middle_A": {"Co": -0.25}, "moment_within_spheres_of_topmost_atoms_μB": {"Co": 1.79}, "their_moment_within_spheres_in_the_crystal_μB": {"Co": 0.59}}, "structure": {"cell": {"a": 2.834}, "sites": [["Co", "1a", 0, 0, 0], ["Al", "1b", 0.5, 0.5, 0.5]], "relaxed_in": "r²SCAN", "starting_structure": "a calculated one from the Materials Project", "slab": {"atoms": 28, "thickness_A": 11.4, "surface_cell": {"a": 3.97, "b": 7.0, "gamma": 90.0}}}, "ground_state": {"method": "r²SCAN", "program": "dft", "energy_above_hull_meV_per_atom": 0, "magnetic_order": "antiferromagnetic"}, "notes_on_the_results": {"notes": ["The slab was started in the crystal's magnetic order, and no other was tried, but the spins of some Co atoms near a face turned over.", "The cut breaks 43.1 Co–Al (2.45 Å), 21.6 Al–Al (2.81 to 2.88 Å) and 21.6 Co–Co (2.81 to 2.88 Å) bonds per nm², for the two new faces together.", "Another cut of this face gives 2.85 J/m², as the mean of its two sides.", "The remaining notes are on the crystal's structure and ground state.", "In its magnetic order, a distortion strains the crystal by up to 1.7%, which is averaged out in the structure that is given."]}, "run_times": {"this_property": ["The learned potential PET-OMat, first guess at the structure, which DFT may not use (4 atoms): 14 s on 4 vCPUs (Intel Xeon).", "The learned potential PET-OMat, screening and relaxations of candidate slabs, 3 runs (at most 96 atoms): from 29 s (1 face) to 66 s (7 faces) on 16 vCPUs, summing to 2.1 min.", "r²SCAN relaxation in a fixed cell, 4 runs (spin-polarised, cell with vacuum): from 99 s (12 atoms, 130 k-points, 4 steps) to 11 min (28 atoms, 60 k-points, 5 steps) on 16 vCPUs, summing to 23 min.", "r²SCAN relaxation in a fixed cell (28 atoms, 60 k-points, spin-polarised, cell with vacuum, 7 steps): 16 min on 32 vCPUs (AMD EPYC).", "r²SCAN single point, 6 runs (spin-polarised): from 42 s (8 atoms, 2,300 k-points) to 7.7 min (28 atoms, 112 k-points, cell with vacuum) on 16 vCPUs (AMD EPYC), summing to 20 min.", "r²SCAN single point, 3 runs (4 atoms, spin-polarised): from 17 s (4,508 k-points) to 64 s (4,480 k-points) on 4 vCPUs (AMD EPYC), summing to 1.8 min.", "r²SCAN relaxation in a fixed cell, with its SCF unconverged (28 atoms, 60 k-points, spin-polarised, cell with vacuum, 2 steps): 38 min on 16 vCPUs (AMD EPYC).", "Together these used 31 vCPU-hours.", "These runs were for 5 cuts of its faces together."]}}